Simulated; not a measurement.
{"formula": "K2AuP", "space_group": "Cmcm", "property": "point defect", "of": {"defect": "interstitial H"}, "method": {"name": "HSE06 supercell at one k-point, with the atoms held where r²SCAN+rVV10 left them after a search in PBEsol, and corrected for its size", "program": "VASP 6.6.1, with our DFT code for the band gap and the permittivities, and pydefect 0.10.1 for the correction", "known_error": "Hydrogen's levels were 0.09 eV from measured ones on average in eight semiconductors."}, "notes": ["Charges from +1 to −1 were calculated, in a supercell of 48 atoms whose images lie 9.7 Å apart. There, at one mean-value k-point, away from Γ, VASP relaxed twelve defect structures with PBEsol, and then, with r²SCAN+rVV10, the best at each charge that the defect held. A relaxation stops, often at its first step in the second functional, once it is predicted to gain under 4 meV more in the first or 8 meV in the second, and that gain is counted. One that runs out of steps may have up to 50 meV left. The size correction (after Kumagai and Oba) uses a static permittivity of 7.5 to 15.5 by axis.", "Only its likeliest places were calculated, so a lower one may have been missed. Only the nearest neighbours are listed, so longer bonds may be left out.", "The remaining notes are on the crystal's structure and ground state.", "The gap in r²SCAN+rVV10 is typically 20 to 30% too narrow, by our tests."], "caution": "Some of these results are doubtful; see the notes after them.", "values": {"host_band_gap_eV": 1.49, "stable_charges": null, "transition_levels": [{"charges": "+1/-1", "above_valence_band_eV": null, "below_conduction_band_eV": null}]}, "structure": {"cell": {"a": 9.68, "b": 7.396, "c": 6.086}, "sites": [["K", "8g", 0.1716, 0.3541, 0.25], ["Au", "4a", 0, 0, 0], ["P", "4c", 0, 0.7485, 0.25]], "relaxed_in": "r²SCAN+rVV10", "starting_structure": "a measured one from the Crystallography Open Database"}, "ground_state": {"method": "r²SCAN+rVV10", "program": "our DFT code", "energy_above_hull_meV_per_atom": 0, "magnetic_order": "none"}, "notes_on_the_results": {"notes": ["VASP then ran HSE06 on two of the defect's structures and on the perfect cell, with the atoms held. Those are the states that were stable in r²SCAN or might become so, and the hybrid hasn't tested any other charge. The valence-band top is the perfect cell's highest level, moved by r²SCAN's step from its k-point to the true top, and the gap of 1.5 eV is HSE06's by our DFT code. These values leave out spin–orbit coupling, which narrows the ground state's gap by 0.10 eV.", "As the Fermi level rises through the gap, the defect's charge seems to go from +1 to −1. (+1/−1) isn't settled: at a charge of 0, the search for a trapped electron found only one that has at most a quarter of its orbital on any one atom, and whose depth this method can't give. Whatever that state's energy, the charges +1 and −1 cross 1.41 eV above the valence-band top and 0.08 eV below the conduction-band bottom, so the donor level is at least that deep. The charge of −1 may not be stable at all, since the state at a charge of 0 may lie lower.", "Counting from the valence-band top, the study from r²SCAN+rVV10's energies, in the same gap, has (+1/−1) unsettled at 1.31 eV.", "At a charge of +1, it has 1 P at 1.44 Å. At a charge of −1, it has 1 Au at 1.90 Å and 3 K at 2.36 to 2.72 Å."]}, "run_times": {"this_property": ["Our DFT code, r²SCAN single point, 2 runs (8 atoms): 8 s (48 k-points) and 9 s (180 k-points) on 4 vCPUs (AMD EPYC).", "Our DFT code, r²SCAN single point with band energies, 2 runs (8 atoms, 48 k-points): 8 s (bands at 8 k-points) and 9 s (bands at 70 k-points) on 4 vCPUs (AMD EPYC).", "Our DFT code, HSE06 single point with band energies (8 atoms, 105 k-points, bands at 1 k-point): 71 s on 16 vCPUs (AMD EPYC).", "Our DFT code, r²SCAN single point with band energies (8 atoms, 105 k-points, bands at 4 k-points): 8 s on 4 vCPUs (AMD EPYC).", "Our DFT code, r²SCAN DFPT Γ-point phonons, permittivity and Born charges with their ground state (8 atoms, 5×5×5 k-mesh, further k-points of its own for the field's response): 44 s on 16 vCPUs (AMD EPYC).", "pydefect, finite-size charge corrections, 19 runs: 2 to 4 s each on 4 vCPUs, summing to 50 s.", "Its runs, timed or not, include those on the perfect crystal, and the semilocal search for the defect's structures."]}}